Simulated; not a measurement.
{"formula": "RhPt2Ge4", "space_group": "C2/m", "property": "optical response and colour of a metal", "method": {"name": "r²SCAN", "program": "dft", "known_error": "In our tests on 21 metals, its reflectance near 633 nm missed the measured one by 4 percentage points in the median, but by 19 to 28 in copper, TiN and AuAl₂, and in an earlier test by 38 in VN."}, "notes": ["The spectrum is that of independent particles, without local fields or spin–orbit coupling. The free electrons' damping isn't calculated, but taken as 0.1 eV. The transitions between bands are smeared by 0.1 eV, and their lifetimes, which would smooth peaks and dips, are left out.", "A reflectance is a flat surface's at normal incidence, and the colour is that of its mirror reflection in daylight. They and ε are means over polarisations. The film is free-standing and has that mean ε, and the sunlight is AM1.5G. The sphere is far smaller than the wavelength, and a value for a range is a mean over photon energy. The dip is the lowest clear local minimum from 390 to 750 nm, and its place is only rough.", "The lowest plasmon is taken as the first energy at which ε₁ rises through zero with an ε₂ under 2, or under 5 if that zero is sharp. The strongest peak of energy loss can lie far higher. Over 8 eV ε₁ often grazes zero, so the plasmon can be many eV wide, and another zero could have counted. Its energy hasn't been tested against measurement."], "values": {"unscreened_plasma_energy_of_free_electrons_eV": 3.7, "least_unscreened_plasma_energy_over_polarisations_eV": 2.45, "polarisation_of_plasmon_and_onset": "in the direction in which the crystal conducts best", "lowest_plasmon_eV": 19.43, "interband_onset_eV": null, "reflectance_percent": {"450 nm": 47, "550 nm": 54, "633 nm": 56, "650 nm": 56}, "permittivity_at_633_nm": {"ε1": 2.2, "ε2": 22}, "dip_in_reflectance": {"wavelength_nm": 420, "reflectance_percent": 45}, "interband_ε2": {"0.5 eV": 41, "0.75 eV": 30, "1 eV": 26, "1.25 eV": 32, "1.5 eV": 28, "2 eV": 21, "3 eV": 15, "5 eV": 12}, "colour_CIELAB": {"L*": 78, "a*": 0, "b*": 6, "C*": 6}, "sunlight_absorbed_by_an_opaque_piece_percent": 45, "daylight_through_a_10_nm_film_percent": 23, "width_of_hyperbolic_range_eV": 0.0, "absorption_of_a_small_sphere_in_water_um2_per_um3": {"400 to 700 nm": 13, "700 to 1350 nm": 3.9}, "mean_interband_ε2_from_800_to_2500_nm": 30}, "structure": {"cell": {"a": 12.219, "b": 3.427, "c": 6.262, "beta": 116.08}, "sites": [["Rh", "2a", 0, 0, 0], ["Pt", "4i", 0.2592, 0, 0.3054], ["Ge", "4i", 0.087, 0, 0.4443], ["Ge", "4i", 0.3595, 0, 0.0321]], "relaxed_in": "r²SCAN", "starting_structure": "a calculated one from the Alexandria database"}, "ground_state": {"method": "r²SCAN", "program": "dft", "energy_above_hull_meV_per_atom": 49, "magnetic_order": "none"}, "notes_on_the_results": {"notes": ["The free electrons' plasma energy is 3.70 eV (4.7 along b, 3.6 at 12° from c and 2.4 at 38° from a). The plasmon is given for light polarised in the direction in which the crystal conducts best. That polarisation's ε₁ first rises through zero at 0.97 eV, but with an ε₂ of 29 that is too damped to count as a plasmon. The lowest zero that is sharp, or has little loss, is the plasmon at 19.43 eV.", "For light polarised in the direction in which the crystal conducts best, the ε₂ of the transitions between bands is already over 1 at 0.3 eV, the lowest energy that is looked at, so no onset is given. A clear window, in which it stays under 1 just above the plasmon, is looked for only where the plasmon lies under 5 eV.", "At 633 nm, by axis, ε is −7.5 + 25i along b, −1.6 + 19i at 10° from c and 16 + 22i nearly perpendicular to the bc plane. Depending on the polarisation, the reflectance runs from 50 to 63%, a contrast of 13 points.", "The absorption of a small sphere of it in water has no strong, clear peak between 0.5 and 5 eV, but rises to 43 μm² per μm³ by 5 eV. The sphere's plasmon needs ε₁ near −3.5 and a small ε₂.", "From 1.31 eV to 2.93 eV, ε₁ is negative for one polarisation and positive for another, and that is the widest of several such stretches. But to count as hyperbolic it has to be larger in size than ε₂ in both, and no such range is 0.05 eV wide. Within that stretch it comes nearest at 2.28 eV, where ε is −6.4 + 17i along b and 10 + 22i nearly perpendicular to the bc plane."]}, "run_times": {"this_property": ["r²SCAN single point with independent-particle optics (7 atoms, 512 k-points, 256-point k-mesh for the optics, 107 bands, k·p interpolation between the k-points): 1.9 min on 4 vCPUs (AMD EPYC)."]}}